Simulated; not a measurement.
{"material": "amorphous Hf₆₉Zr₁₆Mg₁₅ oxide", "family": "amorphous high-κ oxides", "design": {"base": "Hf", "second": "Zr", "second_percent": 16, "third": "Mg", "third_percent": 15, "fourth": null, "fourth_percent": 0, "nitrogen": 0}, "nominal_atomic_percent": {"Hf": 24.21, "Mg": 5.26, "O": 64.91, "Zr": 5.61}, "method": "One cell of this glass, which learned potentials quenched from the melt and DFT then relaxed. One cell's values scatter about the glass's. Springs kept the hot anions from pairing. So fast a quench leaves more disorder than a real glass has, and the composition may really crystallise or unmix. VASP then calculated the cells in r²SCAN+rVV10 at one k-point, without spin. A cell counts as relaxed if no force is over 0.15 eV/Å. A learned potential proposes how the ions follow a strain or a field, and directions in which it slides are pinned. That can leave one cell's modulus a fifth too high. The moduli are Voigt's averages, an upper bound. Neighbours are counted within 1.32 times the cation's usual distance to its three nearest anions, and their means are over the cations. The mean bond length averages each kind of bond's median. The formation energy is from the elements' crystals and molecules, whose runs had their own cutoff and k-meshes, with no correction. The electrons' responses are plain r²SCAN's. The spectrum is of independent electrons on a finer mesh, with the empty bands raised by HSE06's shift. Tauc's line is fitted where α is 30,000 to 200,000 per cm, and no gap is given where it ends well below the cells' lowest transitions. The index is at 633 nm, from ε∞ in a finite field, with that spectrum's dispersion.", "check_against_measurements": {"summary": "Against measurements on dense films and bulk glasses of oxides and oxynitrides, this method's mean error, and its root-mean-square error in a change, were: density 1% low and 5% (45 cases); Young's modulus 18% low and 21% (29 cases); index 1% high and 3% (34 cases); dielectric constant κ 3% low and 37% (76 cases); Tauc gap 13% low and 23% (31 cases, and 1 with no value). Over amorphous materials of all sorts, they were 1% high and 2% for 50 bond lengths, and 1% high and 13% for 53 coordination numbers. No formation energy or thermal conductivity was compared.", "properties": {"density": {"bar": "met", "least_change_taken_as_resolved": "12%"}, "Young's modulus": {"bar": "missed, with an error in a change of 21% (23% among films), against a bar of 11% and 64% for predicting no change", "least_change_taken_as_resolved": "26%"}, "refractive index": {"bar": "missed, with an error in a change of 4.1% among films, against a bar of 3.5% and 19% for predicting no change", "least_change_taken_as_resolved": "7%"}, "dielectric constant κ": {"bar": "missed, with an error in a change of 37% (45% among films), against a bar of 15% and 90% for predicting no change", "least_change_taken_as_resolved": "57%"}, "Tauc gap": {"bar": "missed, with an error in a change of 23%, against a bar of 9% and 39% for predicting no change", "least_change_taken_as_resolved": "26%"}, "mean bond length": {"bar": "missed, with an error in a change of 2.7% among films, against a bar of 2% and 22% for predicting no change", "least_change_taken_as_resolved": "4%"}, "mean coordination number": {"bar": "missed, with an error in a change of 13% (15% among films), against a bar of 10% and 69% for predicting no change", "least_change_taken_as_resolved": "17%"}}}, "atoms_in_the_cell": {"Hf": 24, "Mg": 5, "O": 65, "Zr": 6}, "density_g_per_cm3": 8.236, "youngs_modulus_gpa": 145.241, "mean_coordination": 6.343, "mean_bond_length_angstrom": 2.111, "formation_energy_ev_per_atom": -3.643, "bulk_modulus_gpa": 142.211, "shear_modulus_gpa": 54.611, "failures": [], "structure_from_the_learned_potential": {"cubic_cell_side_angstrom": 10.695, "positions_angstrom": {"Hf": [[9.149, 4.292, 9.088], [0.37, 9.633, 2.165], [3.122, 5.579, 6.498], [0.799, 1.732, 3.773], [5.79, 1.569, 3.41], [6.153, 6.265, 1.503], [6.449, 1.721, 10.191], [8.888, 2.437, 6.287], [3.208, 2.594, 8.852], [5.79, 7.853, 5.022], [8.417, 9.649, 0.159], [2.997, 9.219, 4.994], [10.395, 1.41, 9.811], [2.988, 7.476, 2.241], [3.923, 6.196, 9.527], [1.124, 4.645, 0.371], [0.334, 6.449, 7.655], [5.848, 9.38, 2.124], [3.367, 4.322, 3.255], [8.481, 10.241, 4.18], [8.402, 5.619, 6.091], [9.102, 6.967, 2.171], [9.052, 9.243, 7.371], [3.085, 1.561, 1.294]], "Mg": [[0.059, 7.973, 4.964], [6.975, 7.228, 9.361], [6.269, 4.422, 8.552], [3.16, 2.378, 5.797], [5.911, 4.032, 5.497]], "O": [[6.532, 6.059, 5.53], [6.374, 3.592, 3.681], [5.184, 1.776, 5.473], [1.763, 3.443, 4.419], [10.593, 5.609, 1.859], [4.057, 4.353, 5.137], [6.25, 10.102, 0.188], [1.604, 8.499, 3.614], [5.721, 5.63, 10.356], [1.164, 6.048, 5.786], [2.305, 6.571, 0.337], [7.346, 3.728, 6.798], [7.865, 9.967, 2.127], [2.674, 1.128, 7.476], [7.845, 5.228, 2.025], [10.364, 10.538, 0.409], [1.665, 0.638, 2.263], [4.42, 5.768, 2.365], [4.262, 1.159, 10.416], [9.534, 6.319, 4.2], [2.65, 3.692, 7.245], [9.943, 4.768, 7.206], [9.603, 2.508, 8.21], [9.635, 8.601, 3.326], [5.735, 0.231, 8.395], [5.198, 2.816, 8.856], [2.296, 6.659, 8.25], [4.699, 9.464, 6.073], [4.661, 5.429, 7.842], [6.828, 2.124, 1.578], [2.291, 0.512, 4.902], [8.06, 0.595, 6.605], [10.611, 8.225, 8.595], [7.334, 8.932, 5.992], [6.686, 7.606, 3.148], [4.028, 2.469, 2.916], [7.492, 3.432, 9.832], [10.411, 0.046, 8.222], [10.257, 3.356, 10.624], [10.095, 0.392, 3.264], [3.881, 7.174, 5.496], [4.299, 8.57, 3.464], [1.606, 8.949, 6.356], [10.272, 3.146, 2.913], [9.012, 4.019, 4.86], [9.988, 9.796, 5.616], [4.745, 7.96, 1.022], [2.034, 8.943, 1.185], [2.851, 4.36, 9.906], [7.964, 8.898, 9.013], [5.106, 7.88, 9.0], [10.157, 8.174, 0.834], [0.032, 1.719, 5.692], [0.028, 5.661, 9.568], [2.178, 3.468, 1.672], [7.601, 7.557, 0.674], [4.629, 0.285, 2.191], [7.962, 1.617, 4.157], [2.026, 5.865, 3.195], [1.725, 1.797, 10.178], [7.834, 5.793, 8.34], [6.32, 10.318, 4.103], [2.676, 9.341, 9.387], [8.314, 0.853, 10.069], [9.485, 7.349, 6.561]], "Zr": [[4.646, 9.703, 9.583], [1.274, 8.183, 10.098], [1.066, 0.181, 6.73], [6.048, 0.182, 6.435], [0.268, 4.913, 3.881], [8.144, 3.301, 2.791]]}}, "structure_relaxed_by_dft": {"cubic_cell_side_angstrom": 10.651, "positions_angstrom": {"Hf": [[9.106, 4.271, 9.058], [0.369, 9.597, 2.169], [3.099, 5.56, 6.476], [0.806, 1.733, 3.752], [5.773, 1.563, 3.393], [6.128, 6.222, 1.483], [6.421, 1.699, 10.136], [8.859, 2.432, 6.245], [3.195, 2.582, 8.826], [5.767, 7.824, 4.986], [8.386, 9.599, 0.153], [2.992, 9.167, 4.977], [10.351, 1.403, 9.772], [2.976, 7.444, 2.228], [3.893, 6.167, 9.495], [1.102, 4.634, 0.397], [0.315, 6.429, 7.62], [5.835, 9.338, 2.103], [3.353, 4.302, 3.241], [8.452, 10.189, 4.169], [8.357, 5.603, 6.059], [9.031, 6.952, 2.187], [9.009, 9.219, 7.346], [3.073, 1.541, 1.289]], "Mg": [[0.073, 7.947, 4.96], [6.936, 7.195, 9.314], [6.239, 4.409, 8.516], [3.147, 2.381, 5.793], [5.884, 4.006, 5.474]], "O": [[6.492, 6.032, 5.498], [6.351, 3.588, 3.657], [5.16, 1.777, 5.443], [1.764, 3.434, 4.415], [10.539, 5.608, 1.861], [4.031, 4.322, 5.126], [6.231, 10.075, 0.185], [1.601, 8.458, 3.598], [5.702, 5.597, 10.293], [1.139, 6.029, 5.746], [2.292, 6.544, 0.345], [7.318, 3.71, 6.778], [7.853, 9.907, 2.115], [2.684, 1.123, 7.447], [7.819, 5.2, 1.993], [10.331, 10.484, 0.406], [1.668, 0.616, 2.269], [4.402, 5.747, 2.349], [4.254, 1.164, 10.36], [9.467, 6.296, 4.194], [2.598, 3.689, 7.231], [9.895, 4.742, 7.168], [9.56, 2.498, 8.179], [9.602, 8.57, 3.345], [5.732, 0.23, 8.369], [5.183, 2.798, 8.786], [2.274, 6.628, 8.223], [4.694, 9.416, 6.054], [4.632, 5.404, 7.805], [6.813, 2.089, 1.578], [2.293, 0.502, 4.884], [8.042, 0.588, 6.602], [10.539, 8.201, 8.566], [7.317, 8.906, 5.948], [6.691, 7.557, 3.117], [4.052, 2.485, 2.843], [7.455, 3.422, 9.805], [10.384, 0.046, 8.197], [10.205, 3.338, 10.597], [10.048, 0.404, 3.252], [3.857, 7.142, 5.455], [4.304, 8.524, 3.447], [1.607, 8.887, 6.341], [10.236, 3.14, 2.895], [8.976, 4.0, 4.825], [9.973, 9.767, 5.603], [4.72, 7.93, 0.991], [2.026, 8.913, 1.175], [2.845, 4.338, 9.895], [7.906, 8.866, 8.965], [5.076, 7.845, 8.944], [10.091, 8.141, 0.842], [0.044, 1.722, 5.671], [0.031, 5.645, 9.535], [2.14, 3.434, 1.689], [7.549, 7.533, 0.657], [4.595, 0.267, 2.186], [7.926, 1.612, 4.168], [2.017, 5.846, 3.171], [1.723, 1.779, 10.143], [7.805, 5.777, 8.297], [6.301, 10.264, 4.073], [2.647, 9.306, 9.332], [8.288, 0.851, 10.024], [9.432, 7.326, 6.528]], "Zr": [[4.615, 9.655, 9.538], [1.244, 8.152, 10.061], [1.071, 0.176, 6.701], [6.034, 0.188, 6.408], [0.265, 4.907, 3.877], [8.125, 3.285, 2.767]]}}, "run_times": ["melt and quench on the learned potential PET-MAD-S 1.6 (with VASP's single points, to correct its pressure), 6 runs (97 to 100 atoms): 6,415 to 7,877 s each on 4 vCPUs (AMD EPYC).", "r²SCAN+rVV10 relaxation in VASP, 6 runs (97 to 100 atoms): 272 to 3,573 s each on 16 vCPUs (AMD EPYC, Intel Xeon).", "r²SCAN response to a field in VASP, 4 runs (97 to 100 atoms): 842 to 1,809 s each on 16 vCPUs (AMD EPYC, Intel Xeon).", "r²SCAN+rVV10 force constants in VASP, 4 runs (97 to 100 atoms): 671 to 1,144 s each on 16 vCPUs (AMD EPYC).", "r²SCAN+rVV10 elastic constants in VASP, 6 runs (97 to 100 atoms): 852 to 1,082 s each on 16 vCPUs (AMD EPYC, Intel Xeon).", "HSE06 levels in VASP, 4 runs (97 to 100 atoms): 255 to 316 s each on 16 vCPUs (AMD EPYC, Intel Xeon).", "r²SCAN optical spectrum in VASP, 4 runs (97 to 100 atoms): 620 to 2,055 s each on 16 vCPUs (AMD EPYC, Intel Xeon)."]}